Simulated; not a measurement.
{"property": "the formation energy and dipole of a step, from a vicinal face", "crystal": "RuAl, in the B2 structure", "terrace": "(110)", "step": "the step along [1-11]", "vicinal_face": "(3 2 -1)", "PBEsol_sizes_ang": {"terraces' width": 6.08, "step's period": 5.16, "step's height": 2.11}, "series": ["The step along [1-11] on RuAl(110), by the terraces' width", "The step along [1-11] between (110) terraces, on the (3 2 -1) faces of B2 crystals, by the crystal"], "method": "Plane-wave PAW DFT in VASP 6.6.1, in r²SCAN+rVV10, PBEsol, RPBE and LDA, with the datasets Al and Ru (made for PBE), a cutoff of 400 eV and 0.3 eV of first-order Methfessel–Paxton smearing, from which the energies are extrapolated to none. In rVV10, b is 11.95. PBEsol relaxed the atoms, keeping their symmetry, until no force passed 0.007 eV/Å, with rough real-space projectors and 24 k-points in the whole zone. Each method's energy is a single point on that structure, stretched to the method's own bulk lattice, on 118 k-points in PBEsol and as dense a mesh in the others. Each slab's energy includes a small correction for the truncation of its Ewald sum. The runs have no spin. There is no spin–orbit, zero-point or thermal term. No reconstruction was tried, though some real faces and edges have one.", "definitions": "A vicinal face is a regular staircase of terraces and steps, each one layer high. The step's energy is the face's energy less that of its terraces, for each period or length of step, so it includes the steps' interaction at this spacing. The terraces' part is read from a straight line through the energies of relaxed flat slabs of 4 to 12 layers, whose single points have 874 k-points, at as many Ru atoms for the area projected on the terrace. That fit, and the mean that gives the terrace's work function, weight the thicker slabs more. No edge with partly filled rows or swapped atoms was tried. The dipole is the fall in the work function from the flat terrace's, times the face's area for each period of step and the vacuum's permittivity, and is positive with its positive end outward. Each slab was cut from the bulk crystal with a centre of inversion, so that its two faces are alike, and no atom is held. Lengths are in Å, and atoms are listed from the outermost in. Neighbours are those within 3.09 Å as cut. An atom's move and the mean change in its distances to them are from the slab as cut. Its d centre is the mean energy of its filled d states, relative to the Fermi level.", "known_errors": "This method missed our check against 13 measured step energies, some of which are free energies at high temperature. r²SCAN+rVV10's median error was 17% (PBEsol 11%, LDA 14%, RPBE 41%), within our mark of 20%, but only 61% of clearly different pairs came in the right order, where we asked for 80%. Its eight values on Cu, Ag, Pt and Pb were all within 20%, and two on TiN(100) within 31%. On Nb(110) it was five times the measured value, whose surface probably held oxygen. Its dipoles were 28% under the measured one on Cu(111), and 76% under on Pt(111). In PBEsol tests, steps' energies on Cu(111), Cu(100), Ru(0001), Mo(110) and Ir(111) stayed within ±1.5% in slabs 16 to 24 Å thick. Al's were up to 17% higher at 18 Å than at 24 Å with a denser k-mesh and wider smearing, and their dipoles were up to 3.5 times as large, or of the other sign. From 24 to 36 Å, four of Al's then stayed within ±3%, though their dipoles still moved by 10 to 28%. One on Ir(110) varied by ±9% from 18 to 30 Å, one on Pb(100) by ±10% from 18 to 24 Å, and one on Pb(111) by ±13% from 18 to 36 Å. On wide terraces of Cu and Ag, a k-mesh 1.7 times as dense each way moved them by 1 to 3%. Relaxing in each method moved those on Cu, Ru, Mo and TiN(100) by at most 0.5%. None of 13 steps found a lower structure when shaken in a cell twice as long.", "step_energy_meV_per_period": {"r²SCAN+rVV10": 849, "PBEsol": 814, "RPBE": 716, "LDA": 828}, "step_energy_meV_per_ang": {"r²SCAN+rVV10": 164.4, "PBEsol": 157.9, "RPBE": 136.9, "LDA": 161.4}, "agreement": "The methods agree on its sign, and their range is 17% of their mean.", "changes_in_PBEsol's_energy_per_period_in_numerical_checks": {"a slab about 13 Å thick in place of 18": "+15 meV (2%)", "a k-mesh about 1.25 times as coarse each way": "+0 meV (0%)", "the two flat slabs of the nearest thicknesses in place of the line through all": "-2 meV (0%)"}, "trial_with_spin": "In r²SCAN+rVV10, on the relaxation's k-mesh and begun with 1 μB on each transition-metal atom, the thinner slab kept up to 0.92 μB on an atom, and changed in energy by -47 meV for each period of step, with its terrace and all that lies beneath.", "vicinal_face's_surface_energy_J_per_m2": {"r²SCAN+rVV10": 2.97, "PBEsol": 2.783, "RPBE": 2.287, "LDA": 2.891}, "vicinal_face's_work_function_eV": {"PBEsol": 4.69, "RPBE": 4.47, "LDA": 4.87}, "step_dipole_debye_per_period": {"PBEsol": 0.102, "RPBE": 0.092, "LDA": 0.101}, "left_out": "That work function and the dipole aren't given in r²SCAN+rVV10, where the runs met their tolerance on the energy before the densities had settled enough for those.", "change_in_PBEsol's_dipole_on_the_thinner_slab": "+0.002 debye (2%)", "in_PBEsol": {"missing_neighbours_per_period_beyond_the_terraces'": 4.0, "fall_in_the_step's_energy_by_relaxation_meV_per_period": 199, "slab": {"face": "(3 2 -1)", "atoms": {"Ru": 21, "Al": 21}, "thickness_in_the_terrace's_layers": 8.4, "cell_ang": [[5.157, 0.0, 0.0], [-1.719, 6.432, 0.0], [0.0, 0.0, 27.9]], "upper_face's_atoms_that_lack_neighbours": ["Al at 1.05 3.64 21.83; 8 neighbours; moved by +0.19 -0.03 -0.07; bonds -1.2%", "Ru at 3.61 3.60 21.72; 8 neighbours; moved by +0.17 -0.07 -0.19; bonds -2.8%; d centre -1.88 eV", "Ru at -0.05 1.44 21.09; 10 neighbours; moved by -0.05 +0.06 -0.02; bonds -0.9%; d centre -1.96 eV", "Al at 2.51 1.33 21.08; 10 neighbours; moved by -0.07 -0.04 -0.04; bonds -0.8%", "Ru at -0.13 5.48 20.45; 12 neighbours; moved by -0.13 -0.03 +0.13; bonds +0.5%; d centre -2.16 eV", "Al at 2.48 5.55 20.35; 12 neighbours; moved by -0.10 +0.04 +0.04; bonds +0.1%"]}}, "terrace's_surface_energy_J_per_m2": {"r²SCAN+rVV10": 2.71, "PBEsol": 2.529, "RPBE": 2.064, "LDA": 2.632}, "terrace's_work_function_eV": {"r²SCAN+rVV10": 4.83, "PBEsol": 4.8, "RPBE": 4.58, "LDA": 4.99}, "bulk_lattices_ang": {"r²SCAN+rVV10": {"a": 2.981}, "PBEsol": {"a": 2.978}, "RPBE": {"a": 3.02}, "LDA": {"a": 2.961}}, "doubts": ["Some of these results are doubtful; see the notes after them."], "notes_on_the_results": {"doubts": ["In r²SCAN+rVV10, spin lowers the thinner slab by 47 meV for each period of step, so that method's values, which are without spin, aren't of its lowest state. The other methods weren't tried with spin."]}, "run_times": ["r²SCAN+rVV10 fit of a bulk lattice, in VASP (2 atoms): 163 s on 16 vCPUs (AMD EPYC).", "PBEsol fit of a bulk lattice, in VASP (2 atoms): 38 s on 16 vCPUs (AMD EPYC).", "RPBE fit of a bulk lattice, in VASP (2 atoms): 39 s on 16 vCPUs (Intel Xeon).", "LDA fit of a bulk lattice, in VASP (2 atoms): 45 s on 16 vCPUs (AMD EPYC).", "PBEsol relaxation of a slab, in VASP (42 atoms): 374 s on 32 vCPUs (AMD EPYC).", "r²SCAN+rVV10 single point of a slab, in VASP (42 atoms): 1,918 s on 32 vCPUs (AMD EPYC).", "PBEsol relaxation of a slab, in VASP, 10 runs (8 to 30 atoms): 111 to 1,452 s each on 16 vCPUs (AMD EPYC, Intel Xeon).", "r²SCAN+rVV10 single point of a slab, in VASP, 15 runs (8 to 30 atoms): 200 to 4,839 s each on 16 vCPUs (AMD EPYC, Intel Xeon).", "PBEsol single point of a slab, in VASP, 2 runs (42 atoms): 567 to 851 s each on 32 vCPUs (AMD EPYC).", "PBEsol single point of a slab, in VASP, 10 runs (8 to 30 atoms): 144 to 1,355 s each on 16 vCPUs (AMD EPYC, Intel Xeon).", "RPBE single point of a slab, in VASP (42 atoms): 1,157 s on 32 vCPUs (Intel Xeon).", "RPBE single point of a slab, in VASP, 9 runs (8 to 24 atoms): 93 to 2,835 s each on 16 vCPUs (AMD EPYC, Intel Xeon).", "LDA single point of a slab, in VASP (42 atoms): 1,015 s on 32 vCPUs (AMD EPYC).", "LDA single point of a slab, in VASP, 9 runs (8 to 24 atoms): 147 to 1,608 s each on 16 vCPUs (AMD EPYC, Intel Xeon)."]}